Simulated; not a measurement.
{"step": "N2H4* + O* → NH2NH* + OH*", "face": "Mo(110)", "about": "Part of a network of reactions for the thermal atomic layer deposition of Mo on itself. The slab was cut from the crystal at rev-vdW-DF2's lattice (a = 3.149 Å), and is 6.7 Å thick, with its lowest 50% of atoms held. In rev-vdW-DF2's tests of this slab with Cl, CO and an adatom, a finer k-mesh than the energies' moved an energy of adsorption by up to 0.03 eV (1.5%), a wider cell (where the site was the same) by 0.02 eV (0.8%), and more held layers by 0.02 eV (0.9%), where the percentages are of those energies' mean size. ", "method": "Plane-wave PAW DFT in our DFT code. rev-vdW-DF2 made the structures and vibrations, from starts that learned potentials proposed, and r²SCAN+rVV10, optB88-vdW and RPBE are single points on those structures. optB88-vdW is close kin to rev-vdW-DF2, so their agreement shows little, and RPBE has no dispersion, so it binds large fragments too weakly. A star marks what is adsorbed. Each fragment is alone in its cell on a clean face, where a film that grows is crowded and rough. Energies are electronic, with no zero-point energy unless they say so. The slab is Mo64, with its lowest 32 atoms held, in a cell of 1.12 nm² by 22.5 Å, with a dipole correction. Its k-mesh is 2×2 shifted for structures and 3×3 for energies, which are extrapolated from a Gaussian smearing of 0.2 eV. Each energy had a search for lower electronic states. rev-vdW-DF2's also tested for a magnet, and the other methods have spin only where it found one. Wavenumbers are with the slab held still, so by the reduced mass the stretch of a bond to one of its atoms is too low, by up to about half where that atom is much the lighter. Reactants and products are each at their lowest found, and apart, from runs that aren't among those timed here. Atoms count as bonded within 1.22 times the sum of their covalent radii plus 0.1 Å, and hollows of different stacking aren't told apart.", "search": "The learned potential PET-MAD began 18 scans and 40 guesses with the bonds half made, and refined the lowest, which it also tried at 24 other places. Another learned potential climbed from 32 copies of the lowest tops. DFT tried 3 of the lowest paths, and a lower one may exist. Moves between sites and conformers are taken to be faster than the step. One calculator jumped between all these structures, which is the likely cause of any warning on its trajectory's energy.", "known_errors": ["Against 15 barriers of small molecules on Ru, Rh, Ir and NiAl, derived from measurements (three are those of functionals that match molecular beams, one of them RPBE), the mean absolute error was 0.41 eV (46% of the mean size) in rev-vdW-DF2, 0.50 (55%) in r²SCAN+rVV10, 0.35 (39%) in optB88-vdW and 0.16 (18%) in RPBE. On average rev-vdW-DF2 put the 7 from the gas 0.56 eV (77%) too low, the 5 splittings on the surface 0.29 eV (31%) too low and the 3 recombinations 0.28 eV (22%) too high. In rev-vdW-DF2, 29 differences between them of over 0.2 eV (0.87 on average) were 58% off, and 86% had the right sign. So rev-vdW-DF2 missed our pass mark (0.2 eV and 25%, with differences under 50% off and 85% right in sign). RPBE met it. Trends between faces are barely tested. No measured case had a halogen, a precursor or a large ligand, or was on Mo or a silicide.", "A random 162 steps were searched again on PET-MAD alone, about three times as hard and from another seed. In rev-vdW-DF2 its top was over 0.1 eV lower (about 14% of a typical barrier) in 24, and that much higher in 11. Only 10 of the lower ones were converged saddles that lead to the products, and those were at most 0.5 eV lower.", "As a test of the program alone, VASP made r²SCAN+rVV10 single points on the same structures for 1099 steps of smaller fragments without spin. Its barriers differed from our DFT code's by a mean 0.004 eV (0.6% of their mean size), and by at most 0.03."], "outcome": "The top is a saddle that was converged on DFT's forces, with a negative curvature along its mode. DFT relaxations from its two sides gave the structures before and after it. Those could stop at 0.05 eV/Å, so either may be a shelf and no true minimum.", "top_above_the_reactants_eV": {"rev-vdW-DF2": 0.69, "r²SCAN+rVV10": 0.74, "optB88-vdW": 0.7, "RPBE": 0.72, "range": "0.05 eV, 7% of their mean size (0.05 eV without RPBE)"}, "reaction_energy_eV": {"rev-vdW-DF2": -0.13, "r²SCAN+rVV10": -0.17, "optB88-vdW": -0.13, "RPBE": -0.02, "range": "0.15 eV, 133% of their mean size (0.04 eV without RPBE)", "signs": "too near zero to tell"}, "rates": {"about": "By transition-state theory, at kT/h over the highest in free energy of the top and the two sides, with no tunnelling, diffusion or count of equivalent paths. Where two fragments meet, a constant is per site, and is to be multiplied by both coverages. The adsorbate's atoms vibrate harmonically on a rigid slab, with imaginary modes and those under 50 cm⁻¹ raised to that, which understates the entropy of what is loosely bound.", "°C": [200, 300, 400], "forward": {"rev-vdW-DF2_zero_point_change_to_the_top_eV": -0.13, "rev-vdW-DF2_prefactor_over_the_top_at_300_°C_per_s": "3.8e+12", "log10_rate_constant_per_s": {"rev-vdW-DF2": [6.7, 7.7, 8.5], "r²SCAN+rVV10": [6.1, 7.3, 8.1], "optB88-vdW": [6.5, 7.6, 8.4], "RPBE": [6.3, 7.4, 8.2], "range": [0.6, 0.4, 0.4], "range_without_RPBE": [0.6, 0.4, 0.4]}}, "backward": {"rev-vdW-DF2_zero_point_change_to_the_top_eV": -0.1, "rev-vdW-DF2_prefactor_over_the_top_at_300_°C_per_s": "8.4e+12", "log10_rate_constant_per_s": {"rev-vdW-DF2": [5.3, 6.6, 7.6], "r²SCAN+rVV10": [4.4, 5.9, 6.9], "optB88-vdW": [5.2, 6.5, 7.5], "RPBE": [6.2, 7.4, 8.2], "range": [1.8, 1.5, 1.3], "range_without_RPBE": [0.9, 0.7, 0.7]}}}, "in_rev-vdW-DF2": {"apart": {"N2H4*": "N to 1 Mo (×2)", "O*": "O to 3 Mo", "NH2NH*": "N to 2 Mo; N to 1 Mo", "OH*": "O to 3 Mo"}, "along_the_path": {"before": {"eV_against_the_top_on_the_structures_mesh": -0.69, "parting_N1–H2_Å": 1.03, "forming_H2–O7_Å": 2.35, "bonded": "N to 1 Mo (×2); O to 3 Mo"}, "top": {"eV_against_the_top_on_the_structures_mesh": 0.0, "parting_N1–H2_Å": 1.39, "forming_H2–O7_Å": 1.14, "bonded": "N to 1 Mo (×2); O to 2 Mo"}, "after": {"eV_against_the_top_on_the_structures_mesh": -0.04, "parting_N1–H2_Å": 1.79, "forming_H2–O7_Å": 1.01, "bonded": "N to 1 Mo (×2); O to 2 Mo"}}, "at_the_top": {"bonds_to_the_slab_Å": {"N1–Mo(s)": [2.17], "N4–Mo(s)": [2.26], "O7–Mo(s)": [2.06, 2.08]}, "own_bonds_Å": {"N1–H3": 1.03, "N1–N4": 1.45, "N4–H5": 1.03, "N4–H6": 1.03, "H2–O7": 1.14}, "bader_charge_e": -1.05, "bader_charges_e": {"N1": -0.8, "H2": 0.55, "H3": 0.35, "N4": -0.75, "H5": 0.37, "H6": 0.37, "O7": -1.15}, "work_function_eV": {"clean": 4.84, "with_it": 4.07}, "d_band_centre_of_the_bonded_atoms_when_clean_eV": -0.21, "largest_move_of_a_slab_atom_Å": 0.12, "wavenumbers_cm-1": "652i 118 171 204 307 361 428 518 530 637 763 907 1055 1183 1294 1353 1406 1555 3264 3344 3352", "structure_Å": "N1 0.00 0.00 2.14; H2 1.34 0.35 2.03; H3 -0.27 -0.60 2.93; N4 -0.66 1.29 2.24; H5 -0.14 1.92 2.88; H6 -1.62 1.19 2.59; O7 2.31 0.71 1.57; Mo(s) -0.05 -0.68 0.08; Mo(s) -0.93 1.98 0.11; Mo(s) 2.83 -0.61 0.07; Mo(s) 1.86 2.03 0.03"}}, "run_times": ["a search for a fragment's poses with the learned potential PET-MAD (70 atoms): 176 s on 16 vCPUs (AMD EPYC).", "a search for a step's saddles with the learned potential PET-MAD (71 atoms): 411 s on 16 vCPUs (AMD EPYC).", "rev-vdW-DF2 search for a saddle and its ends in our DFT code, with the learned potential PET-MAD choosing the steps (71 atoms): 760 s on 16 vCPUs (AMD EPYC).", "rev-vdW-DF2 relaxation of a slab in our DFT code (64 atoms): 29 s on 16 vCPUs (AMD EPYC).", "rev-vdW-DF2 single point on a slab in our DFT code, with a search for lower electronic states, 3 runs (64 to 71 atoms): 19 to 393 s each on 16 vCPUs (AMD EPYC).", "r²SCAN+rVV10 single point on a slab in our DFT code, with a search for lower electronic states, 2 runs (64 to 71 atoms): 123 to 158 s each on 16 vCPUs (AMD EPYC).", "optB88-vdW single point on a slab in our DFT code, with a search for lower electronic states, 2 runs (64 to 71 atoms): 37 to 49 s each on 16 vCPUs (AMD EPYC).", "RPBE single point on a slab in our DFT code, with a search for lower electronic states, 2 runs (64 to 71 atoms): 32 to 47 s each on 16 vCPUs (AMD EPYC).", "searches for saddles and their ends with a learned potential, and not DFT (71 atoms): 17 s on one shared H100.", "rev-vdW-DF2 force constants of an adsorbate by finite differences in our DFT code, 2 runs (71 atoms): 336 to 413 s each on 16 vCPUs (AMD EPYC)."]}